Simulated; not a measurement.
{"formula": "Rb3Ca2BiO6", "space_group": "C2/m", "property": "relaxed structure and formation energy", "method": {"name": "r²SCAN", "program": "dft", "known_error": "On oxides and halides in our tests, it missed measured formation enthalpies by 0.07 eV per atom and volumes by 1% on average. Its competing phases and elements may have used any of our builds. Put on one zero, their energies agreed within 0.13 meV per atom in nine of ten, but about one magnetic run in fifty ended in another state."}, "notes": ["A learned potential took the relaxation's first steps, and DFT finished it. No distortion of lower symmetry was looked for, except any that an order of spins or orbitals brings, so the crystal may be unstable against one.", "The values with spin–orbit coupling rest on a further run, with no atom moved. All the others leave it out. In our tests on four compounds of Pb, formation energies lay 0.12 eV per atom below measured enthalpies on average without the coupling, and 0.03 below with it.", "The hull is built from a list of measured and predicted phases of these elements, in the same method. Most of those were relaxed by a learned potential and then loosely by DFT, which in a few left the potential's cell as it was.", "Without spin–orbit coupling, which lowers free atoms of Tl, Pb, Bi and Po, the cohesive energy is too high.", "A label such as Rb1 counts that element's sites, in the structure's order.", "The formation energy is relative to bcc Rb, fcc Ca, rhombohedral Bi and O₂ molecules.", "Our list of phases has no other structure of this formula, so none was compared.", "The gap in r²SCAN is typically 20 to 30% too narrow, by our tests."], "values": {"formation_energy_eV_per_atom": -2.013, "energy_above_hull_meV_per_atom": 0, "cohesive_energy_eV_per_atom": 4.16, "band_gap_eV": 2.23, "gap_is_direct": false, "least_direct_gap_eV": 2.4, "density_g_per_cm3": 5.26, "volume_Å3_per_atom": 16.86, "magnetic_order": "none", "formation_energy_with_spin_orbit_eV_per_atom": -1.975, "band_gap_with_spin_orbit_eV": 2.26, "least_direct_gap_with_spin_orbit_eV": 2.43, "dimensions_of_bonding": 3, "is_polar": false, "nearest_neighbours_Å": {"Bi–O": 2.16, "Ca–O": 2.4, "Rb–O": 2.82}, "neighbours": {"Rb1": "6 O (4 at 2.82 and 2 at 3.00 Å)", "Rb2": "6 O (2 at 2.83, 2 at 2.84 and 2 at 2.98 Å)", "Ca": "6 O (4 at 2.40 and 2 at 2.41 Å) [CaO₆ octahedron, angles 76 to 99°]", "Bi": "6 O (4 at 2.16 and 2 at 2.17 Å) [BiO₆ octahedron, angles 86 to 94°]", "O1": "1 Bi at 2.17 Å, 2 Ca at 2.41 Å and 3 Rb (2 at 2.84 and 1 at 3.00 Å)", "O2": "1 Bi at 2.16 Å, 2 Ca at 2.40 Å and 3 Rb (1 at 2.82, 1 at 2.83 and 1 at 2.98 Å)"}, "shortest_distances_of_other_pairs_Å": {"Rb–Rb": 3.42, "Ca–Ca": 3.47, "Ca–Bi": 3.47, "Rb–Ca": 3.78, "Rb–Bi": 3.8}, "lowest_mixture_of_other_formulas": [{"formula": "Rb3BiO4", "space_group": "P-1", "share_of_atoms": 0.667, "formation_energy_eV_per_atom": -1.397, "structure_is_by_analogy": true}, {"formula": "CaO", "space_group": "Fm-3m", "share_of_atoms": 0.333, "formation_energy_eV_per_atom": -3.219, "structure_is_from": "the Materials Project"}], "energy_above_that_mixture_meV_per_atom": -9}, "structure": {"cell": {"a": 6.015, "b": 10.414, "c": 6.765, "beta": 107.23}, "sites": [["Rb", "2a", 0, 0, 0], ["Rb", "4g", 0, 0.3283, 0], ["Ca", "4h", 0, 0.1664, 0.5], ["Bi", "2d", 0, 0.5, 0.5], ["O", "4i", 0.2586, 0, 0.6822], ["O", "8j", 0.2116, 0.3486, 0.6793]], "relaxed_in": "r²SCAN", "before_relaxation": {"source": "a calculated one from the Alexandria database", "space_group": "C2/m", "cell": {"a": 6.106, "b": 10.573, "c": 6.834, "beta": 107.35}, "sites": [["Rb", "2a", 0, 0, 0], ["Rb", "4g", 0, 0.3292, 0], ["Ca", "4h", 0, 0.1664, 0.5], ["Bi", "2d", 0, 0.5, 0.5], ["O", "4i", 0.2568, 0, 0.6826], ["O", "8j", 0.213, 0.3476, 0.6802]]}}, "notes_on_the_results": {"notes": ["Through its 6 O, Ca shares edges with 3 Ca and 3 Bi. Through its 6 O, Bi shares edges with 6 Ca. That count leaves out Rb.", "The relaxed crystal is itself among the listed phases, one from Alexandria.", "No moments survive from a start with parallel spins.", "The band gap is indirect, from a point near k = (0.17, 1, 0.29) to Γ. The least direct gap lies at Γ. Here k is in the reciprocal axes of the conventional cell."]}, "run_times": {"relaxation_and_ground_state": ["The learned potential PET-MAD, first guess at the structure, which DFT may not use (12 atoms): 11 s on 4 vCPUs (AMD EPYC).", "r²SCAN single point, 3 runs (12 atoms): from 9 s (30 k-points) to 20 s (180 k-points) on 4 vCPUs (Intel Xeon), summing to 41 s.", "r²SCAN relaxation (12 atoms, 48 k-points, 5 steps): 13 s on 4 vCPUs (Intel Xeon).", "r²SCAN single point with band energies (12 atoms, 48 k-points, bands at 119 k-points): 7 s on 16 vCPUs (Intel Xeon).", "r²SCAN single point with band energies (12 atoms, 48 k-points, bands at 37 k-points): 18 s on 4 vCPUs (Intel Xeon).", "r²SCAN+SOC single point with band energies (12 atoms, 30 k-points, bands at 12 k-points): 6 s on 16 vCPUs (Intel Xeon).", "Together these used 9.0 vCPU-minutes."]}}